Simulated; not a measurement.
{"formula": "Sr2HgSb2", "space_group": "Cmc2_1", "property": "Bader charges", "method": {"name": "r²SCAN+rVV10, with Bader's analysis of the density", "program": "our DFT code", "known_error": "In our tests on over 100 crystals, our DFT code's and VASP's mean charges of an element differed by 0.01 e in the median, and by about 0.3 e at most, in perchlorates, where our DFT code's match a calculation with all the electrons."}, "notes": ["Sites are numbered by element in the order of the structure's list, and are given only where an element's atoms differ by 0.05 e or more.", "A Bader charge is not an oxidation state: in a salt it's usually smaller, and in an alloy it also counts how the atoms share the space.", "Our own script averages the atoms' charges, and gives any maximum of the density on a bond between two like atoms of a non-metal or metalloid to those atoms.", "The values leave out spin–orbit coupling.", "The remaining notes are on the crystal's structure and ground state.", "The ground state's two gaps alone don't show whether spin–orbit coupling has inverted the bands.", "With spin–orbit coupling a gap in r²SCAN+rVV10 is usually too narrow, unless the bands are inverted, so it needn't be nearer the real one than the gap without."], "caution": "The crystal's structure or ground state is in some doubt; see the notes after the results.", "values": {"mean_charges_e": {"Sr": 1.41, "Hg": -0.38, "Sb": -1.22}, "charges_of_unlike_sites_e": {"Sb1": -1.15, "Sb2": -1.29}, "mean_basin_volumes_Å3": {"Sr": 21.3, "Hg": 29.7, "Sb": 46.6}}, "structure": {"cell": {"a": 4.752, "b": 17.878, "c": 7.788}, "sites": [["Sr", "4a", 0, 0.0237, 0], ["Sr", "4a", 0, 0.2032, 0.3302], ["Hg", "4a", 0, 0.4076, 0.1634], ["Sb", "4a", 0, 0.1725, 0.7595], ["Sb", "4a", 0, 0.4308, 0.7828]], "relaxed_in": "r²SCAN+rVV10", "starting_structure": "a calculated one, made by putting other elements into a structure from the Materials Project or the Crystallography Open Database and relaxing it with the learned potential PET-OMat"}, "ground_state": {"method": "r²SCAN+rVV10", "program": "our DFT code", "energy_above_hull_meV_per_atom": 7, "magnetic_order": "none"}, "notes_on_the_results": {"notes": ["The remaining notes are on the crystal's structure and ground state.", "The crystal lies 7 meV per atom above another structure of this formula, one from Alexandria in space group Pbcm.", "In r²SCAN+rVV10, a gap as narrow as this crystal's is often half the real one, or less."]}, "run_times": {"this_property": ["Our DFT code, r²SCAN+rVV10 single point with Bader charges (10 atoms, 144 k-points): 36 s on 4 vCPUs (AMD EPYC)."]}}